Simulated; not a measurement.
{"formula": "Sc2Zr2CBi2", "space_group": "I4/mmm", "property": "plasma frequency and Fermi velocity", "method": {"name": "r²SCAN", "program": "The DFT code and BoltzTraP2 26.3.1", "known_error": "In our tests on 28 metals, its plasma frequencies missed the measured ones by 13% in the median and were mostly too high, most of all in the magnets Fe and FeSn, at 1.7 and 2.6 times the measured."}, "notes": ["BoltzTraP2 interpolated the bands from 2208 irreducible k-points. The sums over the Fermi surface are at 300 K, without spin–orbit coupling. The plasma frequency is Drude's, unscreened. All electrons are taken to have one mean free path λ, which isn't calculated. Correlations that make electrons heavier are left out."], "values": {"plasma_frequency_eV": 2.98, "rms_fermi_velocity_1e5_m_per_s": 3.1, "resistivity_times_mean_free_path_1e-16_ohm_m2": 19.0, "lowest_plasma_frequency_eV": 2.36, "highest_plasma_frequency_eV": 3.25, "resistivity_times_mean_free_path_along_best_axis_1e-16_ohm_m2": 16.1, "resistivity_times_mean_free_path_along_worst_axis_1e-16_ohm_m2": 29.6}, "structure": {"cell": {"a": 4.512, "c": 15.277}, "sites": [["Sc", "4e", 0, 0, 0.1501], ["Zr", "4c", 0, 0.5, 0], ["C", "2a", 0, 0, 0], ["Bi", "4e", 0, 0, 0.3512]], "relaxed_in": "r²SCAN", "starting_structure": "a calculated one from the Alexandria database"}, "ground_state": {"method": "r²SCAN", "program": "dft", "energy_above_hull_meV_per_atom": 114, "magnetic_order": "none"}, "notes_on_the_results": {"notes": ["The plasma frequency is 3.25 eV in the ab plane and 2.36 along c, with a root mean square of 2.98. On their own k-mesh, these sums have 0.79 states per eV and atom at the Fermi level.", "The resistivity times λ is 16.1 × 10⁻¹⁶ Ω m² in the ab plane and 29.6 along c, with a harmonic mean of 19.0."]}, "run_times": {"this_property": ["r²SCAN single point with band energies, 2 runs (7 atoms, 288 k-points): 17 s (bands at 60 k-points) and 23 s (bands at 161 k-points) on 4 vCPUs (Intel Xeon).", "r²SCAN single point with band energies, 7 runs (7 atoms, 288 k-points): from 10 s (bands at 335 k-points) to 38 s (bands at 2,208 k-points) on 16 vCPUs (Intel Xeon), summing to 2.2 min.", "BoltzTraP2, band interpolation and Boltzmann transport, 5 runs (7 atoms, 6 bands): from 3 s (60 irreducible k-points) to 43 s (2,208 irreducible k-points) on 4 vCPUs (AMD EPYC), summing to 62 s.", "Together these used 42 vCPU-minutes."]}}